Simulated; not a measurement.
{"formula": "CsK2F3", "space_group": "P-3m1", "property": "refractive index and optical absorption", "method": {"name": "r²SCAN by independent particles, moved to HSE06's gap, without excitons, local fields, phonons or spin–orbit coupling", "program": "dft", "known_error": "In our tests on 54 crystals with direct gaps over 1.2 eV, it missed the refractive index measured below the gap by 3% on average, while Abbe numbers were about a quarter too high, and absorption near the edge was often only half the measured."}, "notes": ["The onsets rest on HSE06's gap, which is too narrow in such halides, and leave out excitons, which lower a real edge and so take back part of that error. In our tests on five, that gap lay from 1.5 eV under the measured edge of absorption to 0.3 above it.", "The remaining notes are on the crystal's structure and ground state.", "The gap of a halide in r²SCAN is typically 25 to 35% too narrow, by our tests."], "values": {"refractive_index_at_long_wavelengths": 1.45, "electronic_permittivity": 2.11, "refractive_index_at_589_nm": 1.46, "birefringence_at_long_wavelengths": 0.005, "birefringence_at_589_nm": 0.005, "abbe_number": 86, "onset_of_direct_absorption_at_1_per_μm_eV": 7.97, "onset_above_band_gap_eV": 0.1, "onset_of_direct_absorption_at_10_per_μm_eV": 8.73, "direct_absorption_at_589_nm_per_μm": 0, "efficiency_of_an_ideal_solar_cell_0.5_μm_thick_by_direct_absorption_percent": 0.0}, "structure": {"cell": {"a": 3.918, "c": 9.649}, "sites": [["Cs", "1a", 0, 0, 0], ["K", "2d", "1/3", "2/3", 0.3477], ["F", "1b", 0, 0, 0.5], ["F", "2d", "1/3", "2/3", 0.8048]], "relaxed_in": "r²SCAN", "starting_structure": "a calculated one from the Open Quantum Materials Database"}, "ground_state": {"method": "r²SCAN", "program": "dft", "energy_above_hull_meV_per_atom": 20, "magnetic_order": "none"}, "notes_on_the_results": {"notes": ["Every transition is moved up by 1.23 eV, which makes the least direct gap 7.91 eV, as in HSE06. The band gap in HSE06 is 7.87 eV, and without phonons nothing is absorbed between the two.", "The transition across r²SCAN's least direct gap, at Γ, is allowed: its Kane energy 2|p|²/m is 1.47 eV, as a mean over polarisations (0.00 across c and 4.4 along c). Another strong transition lies only 0.07 eV higher, and isn't counted.", "The polarisations' onsets lie close together: their spread, from where one reaches 1 per μm to where all do, is 0.07 eV.", "Up to 15 eV, the mean ε₂, smoothed by 0.1 eV, has peaks of 2.0 at 10.8 eV and 2.5 at 13.6 eV."]}, "run_times": {"this_property": ["HSE06 single point with band energies (6 atoms, 50 k-points, bands at 4 k-points): 9 s on 16 vCPUs (Intel Xeon).", "r²SCAN single point with independent-particle optics (6 atoms, 144 k-points, 53 bands, k·p interpolation between the k-points): 19 s on 4 vCPUs (Intel Xeon).", "r²SCAN single point with independent-particle optics (6 atoms, 144 k-points, 1 k-point for the optics, 18 empty bands): 6 s on 4 vCPUs (Intel Xeon).", "Together these used 4.1 vCPU-minutes."]}}